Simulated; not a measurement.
{"formula": "TlIrF6", "space_group": "R-3", "property": "relaxed structure and formation energy", "method": {"name": "r²SCAN", "program": "dft", "known_error": "On oxides and halides in our tests, it missed measured formation enthalpies by 0.07 eV per atom and volumes by 1% on average. Its competing phases and elements may have used any of our builds. Put on one zero, their energies agreed within 0.13 meV per atom in nine of ten, but about one magnetic run in fifty ended in another state."}, "notes": ["A learned potential took the relaxation's first steps, and DFT finished it. No distortion of lower symmetry was looked for, except any that an order of spins or orbitals brings, so the crystal may be unstable against one.", "The values with spin–orbit coupling rest on a further run, with no atom moved and the spins started along c. All the others leave it out.", "The hull is built from a list of measured and predicted phases of these elements, in the same method. Most of those were relaxed by a learned potential and then loosely by DFT, which in a few left the potential's cell as it was.", "In our tests the cohesive energies of 22 transition metals missed by 0.4 eV per atom on average, and a compound carries its elements' errors in proportion.", "Without spin–orbit coupling, which lowers free atoms of Tl, Pb, Bi and Po, the cohesive energy is too high.", "The formation energy is relative to hcp Tl, fcc Ir and F₂ molecules.", "The magnetic orders were compared without spin–orbit coupling, which is strong on Ir, and can change which is lowest.", "r²SCAN can choose the wrong magnetic order, or give one to a crystal that really has none."], "caution": "Some of these results are doubtful; see the notes after them.", "structure": {"cell": {"a": 7.556, "c": 7.565}, "sites": [["Tl", "3a", 0, 0, 0], ["Ir", "3b", 0, 0, 0.5], ["F", "18f", 0.0557, 0.2228, 0.6497]], "relaxed_in": "r²SCAN", "before_relaxation": {"source": "a guess, made by putting other elements into another crystal's structure, and relaxing or resizing it with learned potentials", "space_group": "R-3", "cell": {"a": 7.432, "c": 7.21}, "sites": [["Tl", "3a", 0, 0, 0], ["Ir", "3b", 0, 0, 0.5], ["F", "18f", 0.0581, 0.2249, 0.6616]]}}, "values": {"formation_energy_eV_per_atom": -1.841, "energy_above_hull_meV_per_atom": 0, "cohesive_energy_eV_per_atom": 3.65, "band_gap_eV": 0.23, "gap_is_direct": false, "least_direct_gap_eV": 0.31, "density_g_per_cm3": 6.8, "volume_Å3_per_atom": 15.58, "magnetic_order": "ferromagnetic", "kind_of_order_is_decided_in_this_method": false, "net_moment_μB_per_formula_unit": 2.0, "formation_energy_with_spin_orbit_eV_per_atom": -1.843, "band_gap_with_spin_orbit_eV": 0.3, "dimensions_of_bonding": 3, "is_polar": false, "nearest_neighbours_Å": {"Ir–F": 1.89, "Tl–F": 2.94}, "neighbours": {"Tl": "12 F (6 at 2.94 and 6 at 3.05 Å) [TlF₁₂ cuboctahedron]", "Ir": "6 F at 1.89 Å [IrF₆ octahedron]", "F": "1 Ir at 1.89 Å and 2 Tl at 2.94 and 3.05 Å"}, "shortest_distances_of_other_pairs_Å": {"Tl–Ir": 3.78}, "lowest_mixture_of_other_formulas": [{"formula": "TlIr2F11", "space_group": "Ibam", "share_of_atoms": 0.656, "formation_energy_eV_per_atom": -1.721, "structure_is_from": "Alexandria"}, {"formula": "Tl2IrF6", "space_group": "P-3m1", "share_of_atoms": 0.281, "formation_energy_eV_per_atom": -1.897, "structure_is_from": "OQMD"}, {"formula": "TlF3", "space_group": "Pnma", "share_of_atoms": 0.062, "formation_energy_eV_per_atom": -2.006, "structure_is_from": "the Materials Project"}], "energy_above_that_mixture_meV_per_atom": -53}, "notes_on_the_results": {"notes": ["The lowest orders that were compared lie within 1 meV per magnetic atom of each other, so in this method the crystal would order only below about 10 K, if at all, unless other pairs of spins couple more strongly.", "Through its 12 F, Tl shares faces with 2 Ir, edges with 6 Tl, and corners with 6 Ir. Through its 6 F, Ir shares faces with 2 Tl, and corners with 6 Tl.", "Learned potentials relaxed some other structures of this formula and put them higher, and DFT didn't calculate them, so one may still be lower. The nearest is in space group R-3m, and is estimated to lie about 25 meV per atom higher.", "The relaxed crystal is itself among the listed phases, one built by analogy with a form of KRhF₆.", "The magnetic order is undecided, since the lowest states are too close to rank with confidence.", "A distortion to a lower symmetry strains the crystal by up to 2.0% and shifts atoms by up to 0.05 Å, which is averaged out in the structure that is given. Before that averaging, Ir has 6 F (2 at 1.86 and 4 at 1.91 Å).", "The band gap is indirect, from a point near k = (0.04, 0.69, 0.15) to the zone-boundary point k = (0, 1, 0.5). Both edges of the gap belong to the minority spin. The least direct gap within one spin lies at a point near k = (0.09, 0.67, 0.37). Here k is in the reciprocal axes of the conventional cell.", "Spin–orbit coupling changes the gap by at most a third, and on average narrows the direct gaps by under a third of the least one, so the bands are taken not to be inverted by it.", "Without a U, the gap in r²SCAN of a compound with moments on an open d shell can be several times too narrow."]}, "run_times": {"relaxation_and_ground_state": ["The learned potential PET-MAD, first guess at the structure, which DFT may not use (8 atoms): 11 s on 4 vCPUs (Intel Xeon).", "r²SCAN single point (8 atoms, 100 k-points, spin-polarised): 20 s on 4 vCPUs (Intel Xeon).", "r²SCAN relaxation (8 atoms, 320 k-points, spin-polarised, 11 steps): 70 s on 16 vCPUs (Intel Xeon).", "r²SCAN single point, 6 runs (spin-polarised): from 5 s (32 atoms, 49 k-points, light settings) to 27 s (8 atoms, 320 k-points) on 16 vCPUs, summing to 64 s.", "r²SCAN single point, 4 runs (light settings): from 9 s (8 atoms, 160 k-points) to 20 s (8 atoms, 196 k-points, spin-polarised) on 4 vCPUs (Intel Xeon), summing to 58 s.", "r²SCAN relaxation, 4 runs (spin-polarised): from 9 s (8 atoms, 320 k-points, 2 steps) to 4.6 min (16 atoms, 80 k-points, 29 steps) on 16 vCPUs, summing to 8.2 min.", "r²SCAN single point with band energies, 3 runs (8 atoms, 320 k-points, spin-polarised): from 11 s (bands at 52 k-points) to 18 s (bands at 15 k-points) on 16 vCPUs, summing to 44 s.", "r²SCAN single point with band energies (8 atoms, 5×5×5 k-mesh, bands at 22 k-points, spin-polarised): 43 s on 4 vCPUs (Intel Xeon).", "r²SCAN+SOC single point with band energies, 2 runs (8 atoms, 5×5×5 k-mesh): 22 s (with a search for the band edges over many further k-points) and 35 s (bands at 22 k-points) on 16 vCPUs (Intel Xeon).", "Together these used 3.4 vCPU-hours."]}}